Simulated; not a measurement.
{"formula": "MnTi2S6", "space_group": "P-3m1", "property": "electronic permittivity and Born charges", "method": {"name": "HSE06 perturbation theory, with the ions held, on the structure from r²SCAN+rVV10, in its magnetic order", "program": "dft", "known_error": "In our tests of HSE06 on 15 magnetic insulators, beside four in which it gave no value or didn't finish, the electronic permittivity was typically 6% from the measured one, and no crystal's mean error was much over 10%, except in two compounds of Eu, whose values were 20 and 51% too high, but no tested crystal was made of layers or chains."}, "notes": ["The indices and the reflectance, at normal incidence, hold well below the gap and above the vibrations, and the polarisability is by Clausius and Mossotti's relation. A single permittivity is a mean over directions, and the single index and the reflectance follow from the mean electronic permittivity. The principal indices are listed lowest first, and the birefringence is their spread.", "Tensors have x along a and y in the plane of a and b, and a Born tensor is that of the atom at its site's listed position, with a row for each direction of the field. An element's sites are numbered in the structure's order.", "The structure's stability wasn't tested in HSE06.", "The remaining notes are on the crystal's structure and ground state.", "r²SCAN+rVV10 can choose the wrong magnetic order, or give one to a crystal that really has none."], "caution": "Some of these results are doubtful; see the notes after them.", "values": {"electronic_permittivity": 13.1, "refractive_index": 3.61, "principal_refractive_indices": [2.577, 4.033, 4.033], "birefringence": 1.456, "reflectance_below_the_gap": 0.321, "electronic_polarisability_Å3_per_formula_unit": 32.5, "electronic_permittivity_tensor": [[16.3, 0, 0], [0, 16.3, 0], [0, 0, 6.64]], "born_charges_e": [{"site": "Mn", "mean": 3.17, "tensor": [[4.57, 0, 0], [0, 4.57, 0], [0, 0, 0.36]]}, {"site": "Ti", "mean": 5.66, "tensor": [[7.57, 0, 0], [0, 7.57, 0], [0, 0, 1.84]]}, {"site": "S1", "mean": -1.54, "tensor": [[-2.23, 0, 0], [0, -2.23, 0], [0, 0, -0.17]]}, {"site": "S2", "mean": -2.84, "tensor": [[-3.8, 0, 0], [0, -3.8, 0], [0, 0, -0.92]]}, {"site": "S3", "mean": -2.87, "tensor": [[-3.83, 0, 0], [0, -3.83, 0], [0, 0, -0.93]]}]}, "structure": {"cell": {"a": 3.395, "c": 17.052}, "sites": [["Mn", "1a", 0, 0, 0], ["Ti", "2c", 0, 0, 0.3312], ["S", "2d", "1/3", "2/3", 0.0756], ["S", "2d", "1/3", "2/3", 0.414], ["S", "2d", "1/3", "2/3", 0.7516]], "relaxed_in": "r²SCAN+rVV10", "starting_structure": "a calculated one, made by putting other elements into a structure from the Materials Project or the Crystallography Open Database and relaxing it with the learned potential PET-OMat"}, "ground_state": {"method": "r²SCAN+rVV10", "program": "dft", "energy_above_hull_meV_per_atom": 1, "magnetic_order": "ferromagnetic", "kind_of_order_is_decided_in_this_method": false}, "notes_on_the_results": {"notes": ["Where the gap without exact exchange is narrow or closed, as it is here, HSE06's electronic permittivity can be far off.", "The remaining notes are on the crystal's structure and ground state.", "The magnetic order is undecided, since the lowest states are too close to rank with confidence.", "Calculated moments can open a gap as narrow as this crystal's in one that is really a metal, as r²SCAN's do in TaSe₂, though a real gap may also be wider."]}, "run_times": {"this_property": ["HSE06 single point (9 atoms, 98 k-points, spin-polarised): 25 s on 16 vCPUs (AMD EPYC).", "HSE06 DFPT permittivity and Born charges with their ground state (9 atoms, 98 k-points, 1,024-point k-mesh for the field's response in a reduced basis, 4,056-point k-mesh for the sum of the electric susceptibility, 16-point k-mesh for the exact exchange in that response, spin-polarised): 30 min on 32 vCPUs (AMD EPYC).", "Together these used 16 vCPU-hours."]}}